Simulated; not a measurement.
{"formula": "Bi2Te2O7", "space_group": "C2/m", "property": "large polarons", "method": {"name": "r²SCAN, by Fröhlich's model and Feynman's solution of it, from the band masses, the Born charges and the vibrations at Γ", "program": "dft", "known_error": "In our tests on six simple semiconductors and halides, the electrons' coupling lay within 20% of the value that follows from measurements in five (listed by Devreese, arXiv:cond-mat/0004497) and was half of it in CuCl (whose measured phonon we took from memory), and holes, edges of d or f bands and compounds of Pb, Bi or Po weren't tested."}, "notes": ["Spin–orbit coupling is left out. Where an edge is made of the levels of Bi or Te, other than s levels, it can change that carrier's mass severalfold, and the other values change with the mass.", "Masses are in electron masses, at the polar phonons' energy from each band edge, and α is the Fröhlich coupling. The model leaves out short-range forces, which can trap a carrier whatever its α.", "Here k is in the reciprocal vectors of the cell that is given.", "The remaining notes are on the crystal's structure and ground state.", "With spin–orbit coupling a gap in r²SCAN is usually too narrow, so it needn't be nearer the real one than the gap without."], "caution": "Some of these results are doubtful; see the notes after them.", "values": {"electron_frohlich_coupling": null, "electron_polaron_binding_meV": null, "electron_polaron_mass_m_e": null, "hole_frohlich_coupling": null, "hole_polaron_binding_meV": null, "hole_polaron_mass_m_e": null, "mean_longitudinal_polar_phonon_meV": null}, "structure": {"cell": {"a": 8.161, "b": 7.837, "c": 5.853, "beta": 98.38}, "sites": [["Bi", "4g", 0, 0.277, 0], ["Te", "4i", 0.2463, 0, 0.5756], ["O", "2c", 0, 0, 0.5], ["O", "4i", 0.4999, 0, 0.2273], ["O", "8j", 0.2331, 0.1877, 0.7768]], "relaxed_in": "r²SCAN", "starting_structure": "a calculated one from the Alexandria database"}, "ground_state": {"method": "r²SCAN", "program": "dft", "energy_above_hull_meV_per_atom": 52, "magnetic_order": "none"}, "notes_on_the_results": {"notes": ["A vibration at Γ is imaginary, at 63i cm⁻¹, so the crystal would distort. That vibration's kinetic energy is 90% O.", "ε∞ is 4.72. What follows is for the undistorted crystal, and leaves out any vibration that stays imaginary with the long wave's own field. By the others, 1/ε∞ − 1/ε₀, as a mean over directions, is 0.165. The longitudinal polar modes that screen most lie between 22 and 90 meV. One mean stands for them only roughly. Of all this, only ε∞ counts as a value.", "Electrons, at Γ: the conductivity mass is 0.71, and α uses ⟨√m⟩² = 0.74. Summed over the polar modes, α is 2.57, and with a mean phonon of 46 meV the length √(ħ/2mω) is 10.6 Å. The polaron is bound by 123 meV, and its mass is 1.2. Another valley at the zone-boundary point k = (0.5, 0.5, 0), 0.14 eV further from the gap, is left out. None of these numbers for the electrons counts as a value, since the crystal would distort.", "Holes, at the zone-boundary point k = (0.5, 0.5, −0.5): the conductivity mass is 1.5, and α uses ⟨√m⟩² = 1.9. Summed over the polar modes, α is 4.06, and with a mean phonon of 47 meV the length √(ħ/2mω) is 6.5 Å. The polaron is bound by 202 meV, and its mass is 6.1. With the band's anisotropy, the coupling is taken to add to the polaron's mass as α = 5.10 would in a round band. By direction and band, the masses run from about 1.0 to 14 or more, so one mass stands for them only roughly. None of these numbers for the holes counts as a value, since the crystal would distort.", "The remaining notes are on the crystal's structure and ground state.", "The crystal lies 52 meV per atom above another structure of this formula, one from the Materials Project in space group Pbcn.", "Without spin–orbit coupling, a wide gap in r²SCAN of an oxide of Bi is typically within about 10% of the measured edge of absorption."]}, "run_times": {"this_property": ["r²SCAN DFPT Γ-point phonons, permittivity and Born charges with their ground state (11 atoms, 45 k-points, further k-points of its own for the field's response): 24 s on 16 vCPUs (AMD EPYC).", "r²SCAN single point with band energies, 2 runs (11 atoms, 45 k-points): 8 s (bands at 105 k-points) and 12 s (bands at 189 k-points) on 16 vCPUs (AMD EPYC).", "r²SCAN single point with band energies, 3 runs (11 atoms, 45 k-points, bands at 7 k-points): 7 to 8 s each on 4 vCPUs (AMD EPYC), summing to 23 s.", "Together these used 13 vCPU-minutes."]}}